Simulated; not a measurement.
{"formula": "NbFeB", "space_group": "Pnma", "property": "relaxed structure and formation energy", "method": {"name": "r²SCAN", "program": "dft", "known_error": "On magnetic metals in our tests, it missed measured formation enthalpies by 0.08 eV per atom and volumes by 2% on average. Its competing phases and elements may have used any of our builds. Put on one zero, their energies agreed within 0.13 meV per atom in nine of ten, but about one magnetic run in fifty ended in another state."}, "notes": ["A learned potential took the relaxation's first steps, and DFT finished it. No distortion of lower symmetry was looked for, except any that an order of spins or orbitals brings, so the crystal may be unstable against one.", "The hull is built from a list of measured and predicted phases of these elements, in the same method. Most of those were relaxed by a learned potential and then loosely by DFT, which in a few left the potential's cell as it was.", "In our tests the cohesive energies of 22 transition metals missed by 0.4 eV per atom on average, and a compound carries its elements' errors in proportion.", "The states at the Fermi level are averaged over about 0.1 eV.", "The formation energy is relative to bcc Nb, ferromagnetic bcc Fe and α-rhombohedral B.", "r²SCAN puts the magnetic metals Cr, Fe and Co too low in energy beside many of their compounds, so one that has been made can seem unstable, most of all where that element is among its competing phases. In our tests, the formation energies of CoSb, Co₂P, Zr₂Co, HfCo₂, FeGe, FeSi and Cr₃Si lay about 0.1 to 0.2 eV per atom above measured ones, but those of Pt's alloys with Cr or Fe (CrPt₃, FePt, FePt₃ and Fe₃Pt) lay about as far below.", "r²SCAN can give a metal moments that are too large, or that the real one lacks, and can choose the wrong order."], "structure": {"cell": {"a": 5.954, "b": 3.215, "c": 7.062}, "sites": [["Nb", "4c", 0.0353, 0.25, 0.174], ["Fe", "4c", 0.137, 0.25, 0.5566], ["B", "4c", 0.2623, 0.25, 0.8696]], "relaxed_in": "r²SCAN", "before_relaxation": {"source": "a calculated one from the Open Quantum Materials Database", "space_group": "Pnma", "cell": {"a": 5.965, "b": 3.225, "c": 7.042}, "sites": [["Nb", "4c", 0.0322, 0.25, 0.1743], ["Fe", "4c", 0.1381, 0.25, 0.557], ["B", "4c", 0.266, 0.25, 0.8705]]}}, "values": {"formation_energy_eV_per_atom": -0.512, "energy_above_hull_meV_per_atom": 55, "cohesive_energy_eV_per_atom": 6.28, "band_gap_eV": 0.0, "states_at_fermi_level_per_eV_per_atom": 0.27, "unenhanced_sommerfeld_coefficient_mJ_per_K2_per_mol_of_atoms": 0.64, "density_g_per_cm3": 7.84, "volume_Å3_per_atom": 11.26, "magnetic_order": "ferromagnetic", "kind_of_order_is_decided_in_this_method": true, "net_moment_μB_per_formula_unit": 1.94, "dimensions_of_bonding": 3, "is_polar": false, "nearest_neighbours_Å": {"Fe–B": 2.16, "Nb–B": 2.41}, "neighbours": {"Nb": "5 B (2 at 2.41, 2 at 2.44 and 1 at 2.54 Å), 6 Fe at 2.66 to 2.88 Å and 6 Nb (2 at 2.97, 2 at 3.16 and 2 at 3.21 Å)", "Fe": "4 B (2 at 2.16, 1 at 2.29 and 1 at 2.33 Å), 2 Fe at 2.43 Å and 6 Nb at 2.66 to 2.88 Å [FeB₄ tetrahedron, angles 95 to 119°]", "B": "4 Fe (2 at 2.16, 1 at 2.29 and 1 at 2.33 Å) and 5 Nb (2 at 2.41, 2 at 2.44 and 1 at 2.54 Å)"}, "lowest_mixture_of_other_formulas": [{"formula": "NbB", "space_group": "Cmcm", "share_of_atoms": 0.667, "formation_energy_eV_per_atom": -0.851, "structure_is_from": "the Materials Project"}, {"formula": "Fe", "share_of_atoms": 0.333}], "energy_above_that_mixture_meV_per_atom": 55}, "measured": ["Measured on NbFeB (P-62m): volume 11.22 Å³/atom (diffraction)."], "notes_on_the_results": {"notes": ["Another structure of this formula, one built by analogy in space group Cmcm, lies 1 meV per atom below the crystal, which counts as a tie, and its volume is about 3% larger.", "Another structure of this formula, one from the Materials Project in space group P-62m, lies 8 meV per atom above the crystal.", "Its electrons could fill whole bands, but these overlap the next by at least 0.81 eV."]}, "run_times": {"relaxation_and_ground_state": ["The learned potential PET-OMat, first guess at the structure, which DFT may not use (12 atoms): 9 s on 4 vCPUs (AMD EPYC).", "r²SCAN single point, 5 runs (12 atoms): from 12 s (72 k-points, spin-polarised) to 32 s (320 k-points, spin-polarised, light settings) on 4 vCPUs, summing to 97 s.", "r²SCAN single point, 22 runs (spin-polarised): from 7 s (12 atoms, 320 k-points, light settings) to 51 s (24 atoms, 192 k-points, light settings) on 16 vCPUs, summing to 7.5 min.", "r²SCAN relaxation, 4 runs (12 atoms, 280 k-points, spin-polarised): from 11 s (6 steps) to 39 s (7 steps) on 16 vCPUs, summing to 1.8 min.", "r²SCAN single point with band energies, 5 runs (12 atoms, 660 k-points, spin-polarised): from 9 s (bands at 32 k-points) to 33 s (bands at 443 k-points) on 16 vCPUs, summing to 2.0 min.", "Together these used 3.1 vCPU-hours."]}}